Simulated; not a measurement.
{"formula": "LaGdH2I4", "space_group": "P-6m2", "property": "Bader charges", "method": {"name": "r²SCAN+rVV10, with Bader's analysis of the density", "program": "our DFT code", "known_error": "In our tests on over 100 crystals, our DFT code's and VASP's mean charges of an element differed by 0.01 e in the median, and by about 0.3 e at most, in perchlorates, where our DFT code's match a calculation with all the electrons."}, "notes": ["A Bader charge is not an oxidation state: in a salt it's usually smaller, and in an alloy it also counts how the atoms share the space.", "Our own script averages the atoms' charges, and gives any maximum of the density on a bond between two like atoms of a non-metal or metalloid to those atoms.", "The values leave out spin–orbit coupling.", "The remaining notes are on the crystal's structure and ground state.", "The gap of a halide in r²SCAN+rVV10 is typically 25 to 35% too narrow, by our tests.", "With spin–orbit coupling a gap in r²SCAN+rVV10 is usually too narrow, so it needn't be nearer the real one than the gap without.", "r²SCAN+rVV10 can choose the wrong magnetic order, or give one to a crystal that really has none."], "caution": "The crystal's structure or ground state is in some doubt; see the notes after the results.", "values": {"mean_charges_e": {"La": 1.8, "Gd": 1.84, "H": -0.62, "I": -0.6}, "mean_basin_volumes_Å3": {"La": 20.6, "Gd": 17.2, "H": 8.7, "I": 43.1}}, "structure": {"cell": {"a": 4.119, "c": 15.503}, "sites": [["La", "1a", 0, 0, 0], ["Gd", "1b", 0, 0, 0.5], ["H", "1c", "1/3", "2/3", 0], ["H", "1f", "2/3", "1/3", 0.5], ["I", "2h", "1/3", "2/3", 0.3652], ["I", "2i", "2/3", "1/3", 0.1431]], "relaxed_in": "r²SCAN+rVV10", "starting_structure": "a calculated one from the Open Quantum Materials Database"}, "ground_state": {"method": "r²SCAN+rVV10", "program": "our DFT code", "energy_above_hull_meV_per_atom": 9, "magnetic_order": "antiferromagnetic"}, "notes_on_the_results": {"notes": ["The remaining notes are on the crystal's structure and ground state.", "The ground state's band edges weren't searched for again with spin–orbit coupling, so its gap with that may be too wide."]}, "run_times": {"this_property": ["Our DFT code, r²SCAN+rVV10 single point with Bader charges (32 atoms, 144 k-points, spin-polarised): 13 min on 16 vCPUs (Intel Xeon)."]}}